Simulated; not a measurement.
{"formula": "MgS2O7", "space_group": "P-1", "property": "point defect", "of": {"defect": "Li on Mg's site", "site": ["Mg", "1a", 0, 0, 0]}, "method": {"name": "HSE06 supercell at one k-point, with the atoms held where r²SCAN left them after a search in PBEsol, and corrected for its size", "program": "VASP 6.6.1, with our DFT code for the band gap and the permittivities, and pydefect 0.10.1 for the correction", "known_error": "Only two deep acceptors' levels were checked, which were 0.06 and 0.13 eV deeper than measured; it binds localised holes less deeply than our study in r²SCAN, by up to 2 eV in the widest gaps."}, "notes": ["Charges from +1 to −1 were calculated, in a supercell of 60 atoms whose images lie 9.6 Å apart. There, at one mean-value k-point, away from Γ, VASP relaxed nine defect structures with PBEsol, and then, with r²SCAN, the best at each charge that the defect held. A relaxation stops, often at its first step in the second functional, once it is predicted to gain under 4 meV more in the first or 8 meV in the second, and that gain is counted. One that runs out of steps may have up to 50 meV left. The size correction (after Kumagai and Oba) uses a static permittivity of 3.8 to 5.1 by axis. Of two sites it is on the one that is lowest at a charge of −1, by 0.10 eV in PBEsol. Its other charges were started only there, and on another site its levels may differ.", "Only the nearest neighbours are listed, so longer bonds may be left out.", "The remaining notes are on the crystal's structure and ground state.", "The gap in r²SCAN is typically 20 to 30% too narrow, by our tests."], "caution": "Some of these results are doubtful; see the notes after them.", "values": {"host_band_gap_eV": 7.86, "stable_charges": [0, -1], "further_charges_may_be_stable": true, "transition_levels": [{"charges": "0/-1", "above_valence_band_eV": 0.78, "below_conduction_band_eV": 7.08}]}, "structure": {"cell": {"a": 4.912, "b": 6.978, "c": 8.241, "alpha": 92.39, "beta": 94.72, "gamma": 105.92}, "sites": [["Mg", "1a", 0, 0, 0], ["Mg", "1h", 0.5, 0.5, 0.5], ["S", "2i", 0.0032, 0.6427, 0.2661], ["S", "2i", 0.3689, 0.7506, 0.811], ["O", "2i", 0.0885, 0.8072, 0.1643], ["O", "2i", 0.1597, 0.3208, 0.6034], ["O", "2i", 0.159, 0.8596, 0.8199], ["O", "2i", 0.2175, 0.5245, 0.8624], ["O", "2i", 0.2308, 0.5571, 0.3155], ["O", "2i", 0.3969, 0.1894, 0.0633], ["O", "2i", 0.4464, 0.7294, 0.6469]], "relaxed_in": "r²SCAN", "starting_structure": "a calculated one from the Materials Project"}, "ground_state": {"method": "r²SCAN", "program": "our DFT code", "energy_above_hull_meV_per_atom": 0, "magnetic_order": "none"}, "notes_on_the_results": {"notes": ["VASP then ran HSE06 on two of the defect's structures and on the perfect cell, with the atoms held. Those are the states that were stable in r²SCAN or might become so, and the hybrid hasn't tested any other charge. The valence-band top is the perfect cell's highest level, moved by r²SCAN's step from its k-point to the true top, and the gap of 7.9 eV is HSE06's by our DFT code.", "As the Fermi level rises through the gap, the defect's charge goes from 0 to −1. (0/−1) lies 0.78 eV above the valence-band top and 7.08 eV below the conduction-band bottom. No positive state was found to be stable in the gap (but no starting structure put a second hole into the first one's distortion).", "Counting from the valence-band top, the study from r²SCAN's energies, in the same gap, has (0/−1) at 2.09 eV. That study's energy at a charge of 0 isn't plain r²SCAN's, whose self-interaction tends to spread a carrier. The trapped hole's energy is taken from its orbital, as calculated in the same structure without that carrier.", "At a charge of −1, it has 6 O at 2.04 to 2.11 Å, where Mg had 6 O at 2.05 Å. At a charge of 0, with one unpaired electron and 63% of the atoms' spin on one O, it has 5 O at 1.92 to 2.08 Å, where Mg had 6 O at 2.05 Å (of which 1 O is now 2.45 Å away), and lies 0.3 Å off the site.", "With self-interaction taken out, the study in r²SCAN traps a hole 2.09 eV from the valence-band top, at a charge of 0. Methods can differ by half an eV or more on such a carrier, even on one structure.", "HSE06 often makes so wide a gap too narrow, by a few tenths of an eV or, in the widest, by over 2 eV, so levels may lie further from one edge or both than is given, and one just inside the true gap may be missed."]}, "run_times": {"this_property": ["Our DFT code, r²SCAN single point (20 atoms, 40 k-points): 12 s on 4 vCPUs (Intel Xeon 6975P-C).", "Our DFT code, HSE06 single point (20 atoms, 24 k-points): 55 s on 16 vCPUs (Intel Xeon).", "Our DFT code, r²SCAN single point with band energies (20 atoms, 72 k-points, bands at 4 k-points): 14 s on 4 vCPUs (AMD EPYC 9R45).", "Our DFT code, r²SCAN DFPT Γ-point phonons, permittivity and Born charges with their ground state (20 atoms, 40 k-points, further k-points of its own for the field's response): 4 s on one H100 GPU.", "pydefect, finite-size charge corrections, 16 runs: 2 to 5 s each on 4 vCPUs, summing to 38 s.", "Its runs, timed or not, include those on the perfect crystal, and the semilocal search for the defect's structures."]}}